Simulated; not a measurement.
{"formula": "La10Se19", "space_group": "P4_2/n", "property": "self-trapping of a carrier as a small polaron", "of": {"carrier": "electron"}, "method": {"name": "r²SCAN+rVV10 supercell at one k-point, searched from several distortions in PBEsol, with the carrier's self-interaction avoided by taking its energy from an orbital of the distorted, neutral cell and its forces from a run with a twentieth of it", "program": "VASP 6.6.1, with our DFT code for the permittivities", "known_error": "In 34 cases in oxides and halides, of which only three were free holes, it agreed with measurement on whether a carrier traps itself."}, "notes": ["Only a few of the crystal's bonds and sites were distorted, so a trap elsewhere isn't ruled out."], "caution": "The crystal's structure or ground state is in some doubt; see the notes after the results.", "structure": {"origin_choice": 2, "cell": {"a": 9.462, "c": 17.107}, "sites": [["La", "4e", 0.75, 0.25, 0.1153], ["La", "8g", 0.043, 0.1528, 0.3795], ["La", "8g", 0.0543, 0.1482, 0.8964], ["Se", "2a", 0.25, 0.25, 0.25], ["Se", "4e", 0.75, 0.25, 0.4341], ["Se", "8g", 0.028, 0.6786, 0.2504], ["Se", "8g", 0.0486, 0.1522, 0.0736], ["Se", "8g", 0.0525, 0.1488, 0.5631], ["Se", "8g", 0.0708, 0.6145, 0.7492]], "relaxed_in": "r²SCAN+rVV10", "starting_structure": "a calculated one from the Materials Project"}, "values": {"trapping_energy_eV": 0.0}, "ground_state": {"method": "r²SCAN+rVV10", "program": "our DFT code", "energy_above_hull_meV_per_atom": 0, "magnetic_order": "none"}, "notes_on_the_results": {"notes": ["The supercell has 58 atoms, and its images lie 9.5 Å apart. In that cell, at one mean-value k-point, away from Γ, VASP relaxed four starting distortions with PBEsol, in which none bound the electron, and then the likeliest of them with r²SCAN+rVV10. In r²SCAN+rVV10, at that k-point, the undistorted cell's lowest empty orbital is 80% on La and 20% on Se, counting only what lies within spheres about the atoms, which would miss much of it if it is s-like.", "No self-trapped electron was found. From the likeliest starting structure it spread too far to count as localised in both functionals, even when the forces that it exerts on the atoms were artificially increased. So the trapping energy is given as 0. A large polaron, wider than the cell, isn't ruled out.", "A starting distortion around a single atom was calculated for La, and for no other element. Much of the conduction-band bottom lies on La, whose 4f levels r²SCAN+rVV10 puts too low, so the result is less certain than usual.", "The remaining notes are on the crystal's structure and ground state.", "At its size, the gap in r²SCAN+rVV10 is typically 20 to 40% too narrow, by our tests, and can be under half the real one."]}, "run_times": {"this_property": ["Our DFT code, r²SCAN single point, 2 runs (58 atoms): 16 s (8 k-points) and 30 s (36 k-points) on 16 vCPUs (AMD EPYC).", "Our DFT code, r²SCAN single point with band energies, 5 runs (58 atoms, 18 k-points): from 40 s (bands at 10 k-points) to 71 s (bands at 25 k-points) on 16 vCPUs, summing to 4.7 min.", "Our DFT code, r²SCAN DFPT Γ-point phonons, permittivity and Born charges with their ground state (58 atoms, 18 k-points, further k-points of its own for the field's response): 15 min on 16 vCPUs (AMD EPYC)."]}}